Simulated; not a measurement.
{"formula": "BaMnP2O7", "space_group": "P-1", "property": "relaxed structure and formation energy", "method": {"name": "r²SCAN+U (U = 1.7 eV on Mn)", "program": "dft", "known_error": "On oxides and halides with a U in our tests, it missed measured formation enthalpies by 0.03 eV per atom and volumes by 1% on average. Its competing phases and elements may have used any of our builds. Put on one zero, their energies agreed within 0.13 meV per atom in nine of ten, but about one magnetic run in fifty ended in another state."}, "notes": ["A learned potential took the relaxation's first steps, and DFT finished it. No distortion of lower symmetry was looked for, except any that an order of spins or orbitals brings, so the crystal may be unstable against one.", "The hull is built from a list of measured and predicted phases of these elements, in the same method. Most of those were relaxed by a learned potential and then loosely by DFT, which in a few left the potential's cell as it was.", "The energies of the metals with a U, and of O₂, F₂ and Cl₂, each have a shift that is fitted to measured formation enthalpies.", "A label such as P1 counts that element's sites, in the structure's order.", "The formation energy is relative to bcc Ba, Mn's fitted energy, black P (measured enthalpies usually start from red P or else from white P, which lies higher) and O₂'s fitted energy.", "Our list of phases has no other structure of this formula, so none was compared.", "Its gap is called direct or indirect in the zone of the magnetic cell, which is twice as large as the crystal's primitive cell and folds its bands.", "In our tests on oxides of divalent Mn or Ni, the gap in r²SCAN with a U was mostly too narrow, by up to 1.8 eV.", "r²SCAN+U can choose the wrong magnetic order, or give one to a crystal that really has none."], "structure": {"cell": {"a": 5.475, "b": 7.21, "c": 7.609, "alpha": 102.42, "beta": 90.58, "gamma": 93.63}, "sites": [["Ba", "2i", 0.2224, 0.2712, 0.4342], ["Mn", "2i", 0.2057, 0.1224, 0.8971], ["P", "2i", 0.2856, 0.6766, 0.9025], ["P", "2i", 0.2871, 0.7681, 0.2929], ["O", "2i", 0.0656, 0.8899, 0.3059], ["O", "2i", 0.0944, 0.8268, 0.9013], ["O", "2i", 0.2274, 0.4945, 0.7692], ["O", "2i", 0.2667, 0.6245, 0.0988], ["O", "2i", 0.2797, 0.6483, 0.4333], ["O", "2i", 0.4577, 0.2304, 0.1074], ["O", "2i", 0.4742, 0.1089, 0.698]], "relaxed_in": "r²SCAN+U (U = 1.7 eV on Mn)", "before_relaxation": {"source": "a calculated one from the Materials Project", "space_group": "P-1", "cell": {"a": 5.442, "b": 7.235, "c": 7.589, "alpha": 102.32, "beta": 91.13, "gamma": 93.74}, "sites": [["Ba", "2i", 0.2138, 0.2728, 0.4331], ["Mn", "2i", 0.2013, 0.1241, 0.8985], ["P", "2i", 0.2873, 0.6788, 0.9014], ["P", "2i", 0.2932, 0.7678, 0.2913], ["O", "2i", 0.0712, 0.8882, 0.3036], ["O", "2i", 0.1001, 0.8317, 0.9032], ["O", "2i", 0.2197, 0.5008, 0.7663], ["O", "2i", 0.2697, 0.6257, 0.0968], ["O", "2i", 0.2875, 0.6487, 0.4315], ["O", "2i", 0.4526, 0.2333, 0.1081], ["O", "2i", 0.4664, 0.1107, 0.7004]]}}, "values": {"formation_energy_eV_per_atom": -2.8, "energy_above_hull_meV_per_atom": 0, "band_gap_eV": 4.56, "gap_is_direct": false, "least_direct_gap_eV": 4.57, "density_g_per_cm3": 4.16, "volume_Å3_per_atom": 13.3, "magnetic_order": "antiferromagnetic", "kind_of_order_is_decided_in_this_method": true, "net_moment_μB_per_formula_unit": 0.0, "dimensions_of_bonding": 3, "is_polar": false, "nearest_neighbours_Å": {"P–O": 1.49, "Mn–O": 2.09, "Ba–O": 2.7}, "neighbours": {"Ba": "10 O at 2.70 to 3.27 Å [1 more O at 3.59 Å]", "Mn": "5 O at 2.09 to 2.25 Å [distorted MnO₅ square pyramid]", "P1 and P2": "4 O at 1.49 to 1.62 Å", "O1": "1 P at 1.53 Å, 1 Mn at 2.12 Å (P–O–Mn 126°) and 2 Ba at 2.79 and 2.93 Å", "O2": "1 P at 1.55 Å, 2 Mn at 2.19 and 2.25 Å and 1 Ba at 3.00 Å", "O3": "1 P at 1.49 Å and 1 Ba at 2.70 Å", "O4": "2 P at 1.61 and 1.62 Å (128° apart)", "O5": "1 P at 1.51 Å and 3 Ba (1 at 2.72, 1 at 2.88 and 1 at 2.99 Å)", "O6": "1 P at 1.53 Å, 1 Mn at 2.09 Å (P–O–Mn 128°) and 1 Ba at 2.78 Å", "O7": "1 P at 1.52 Å, 1 Mn at 2.11 Å (P–O–Mn 128°) and 2 Ba at 2.91 and 3.27 Å"}, "shortest_distances_of_other_pairs_Å": {"Mn–Mn": 3.38, "Ba–P": 3.44, "Ba–Mn": 3.9}, "lowest_mixture_of_other_formulas": [{"formula": "BaMn3(P2O7)2", "space_group": "P2_1/c", "share_of_atoms": 0.667, "formation_energy_eV_per_atom": -2.633}, {"formula": "Ba2P2O7", "space_group": "Pnma", "share_of_atoms": 0.333, "formation_energy_eV_per_atom": -3.112, "structure_is_from": "the Materials Project"}], "energy_above_that_mixture_meV_per_atom": -7}, "notes_on_the_results": {"notes": ["Through its 10 O, Ba shares edges with 4 Ba, 3 Mn and 3 P, and corners with 2 Ba, 1 Mn and 4 P. Through its 5 O, Mn shares edges with 3 Ba and 1 Mn, and corners with 1 Ba and 5 P. Through its 4 O, P1 shares corners with 3 Ba, 3 Mn and 1 P (P–O–P 128°). Through its 4 O, P2 shares edges with 3 Ba, and corners with 1 Ba, 2 Mn and 1 P (P–O–P 128°).", "The relaxed crystal is itself among the listed phases, one from the Materials Project, and the Materials Project or the COD lists a sample in its space group.", "Occupations of the d shells' natural orbitals, out of 1 for each spin, with U = 1.7 eV on Mn: Mn, majority 1.00 × 3, 0.99 × 2 and minority 0.09, 0.06, 0.03 × 2, 0.02."]}, "run_times": {"relaxation_and_ground_state": ["The learned potential PET-OMat, first guess at the structure, which DFT may not use (22 atoms): 14 s on 4 vCPUs (AMD EPYC).", "r²SCAN+U single point, 25 runs (spin-polarised): from 7 s (22 atoms, 48 k-points, light settings) to 43 s (44 atoms, 72 k-points) on 16 vCPUs, summing to 6.6 min.", "r²SCAN+U relaxation (22 atoms, 36 k-points, spin-polarised, 8 steps): 23 s on 16 vCPUs (AMD EPYC).", "r²SCAN+U single point with band energies, 2 runs (44 atoms, 72 k-points, spin-polarised): 58 s (bands at 22 k-points) and 2.0 min (bands at 107 k-points) on 16 vCPUs.", "Together these used 2.7 vCPU-hours."]}}